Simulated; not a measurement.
{"formula": "Hf5Ge4", "space_group": "Pnma", "property": "relaxed structure and formation energy", "method": {"name": "r²SCAN", "program": "dft", "known_error": "On alloys and other crystals with few anions or none in our tests, it missed measured formation enthalpies by 0.05 eV per atom and volumes by 1.5% on average. Its competing phases and elements may have used one too. Put on one zero, their energies agreed within 0.13 meV per atom in nine of ten, but about one magnetic run in fifty ended in another state."}, "notes": ["A learned potential took the relaxation's first steps, and DFT finished it. No distortion of lower symmetry was looked for, except any that an order of spins or orbitals brings, so the crystal may be unstable against one.", "The values with spin–orbit coupling rest on a further run, with no atom moved. All the others leave it out.", "The hull is built from a list of measured and predicted phases of these elements, in the same method. Most of those were relaxed by a learned potential and then loosely by DFT, which in a few left the potential's cell as it was.", "In our tests the cohesive energies of 22 transition metals missed by 0.4 eV per atom on average, and a compound carries its elements' errors in proportion.", "The states at the Fermi level are averaged over about 0.1 eV.", "A label such as Hf1 counts that element's sites, in the structure's order.", "The formation energy is relative to hcp Hf and diamond Ge."], "values": {"formation_energy_eV_per_atom": -0.763, "energy_above_hull_meV_per_atom": 0, "cohesive_energy_eV_per_atom": 6.02, "band_gap_eV": 0.0, "states_at_fermi_level_per_eV_per_atom": 0.36, "unenhanced_sommerfeld_coefficient_mJ_per_K2_per_mol_of_atoms": 0.85, "density_g_per_cm3": 11.74, "volume_Å3_per_atom": 18.6, "magnetic_order": "none", "formation_energy_with_spin_orbit_eV_per_atom": -0.765, "band_gap_with_spin_orbit_eV": 0.0, "states_at_fermi_level_with_spin_orbit_per_eV_per_atom": 0.37, "dimensions_of_bonding": 3, "is_polar": false, "nearest_neighbours_Å": {"Ge–Ge": 2.63, "Hf–Ge": 2.64}, "neighbours": {"Hf1": "6 Ge at 2.68 to 2.91 Å and 8 Hf at 3.10 to 3.36 Å", "Hf2": "7 Ge at 2.78 to 3.14 Å and 8 Hf at 3.27 to 3.67 Å", "Hf3": "6 Ge at 2.64 to 2.81 Å and 5 Hf at 3.10 to 3.43 Å", "Ge1": "1 Ge at 2.63 Å and 8 Hf at 2.70 to 2.93 Å", "Ge2": "1 Ge at 2.63 Å and 8 Hf at 2.68 to 3.00 Å", "Ge3": "8 Hf at 2.64 to 3.14 Å and 1 Ge at 3.05 Å"}, "lowest_mixture_of_other_formulas": [{"formula": "Hf3Ge2", "space_group": "P4/mbm", "share_of_atoms": 0.556, "formation_energy_eV_per_atom": -0.759, "structure_is_from": "the Materials Project"}, {"formula": "HfGe", "space_group": "Pnma", "share_of_atoms": 0.444, "formation_energy_eV_per_atom": -0.69, "structure_is_by_analogy": true}], "energy_above_that_mixture_meV_per_atom": -35}, "structure": {"cell": {"a": 7.026, "b": 13.413, "c": 7.105}, "sites": [["Hf", "4c", 0.1837, 0.25, 0.0027], ["Hf", "8d", 0.0164, 0.0953, 0.3232], ["Hf", "8d", 0.1432, 0.6235, 0.1659], ["Ge", "4c", 0.0558, 0.25, 0.6127], ["Ge", "4c", 0.3228, 0.25, 0.3541], ["Ge", "8d", 0.1998, 0.0409, 0.9651]], "relaxed_in": "r²SCAN", "before_relaxation": {"source": "a calculated one from the Materials Project", "space_group": "Pnma", "cell": {"a": 7.014, "b": 13.385, "c": 7.093}, "sites": [["Hf", "4c", 0.1826, 0.25, 0.0026], ["Hf", "8d", 0.0158, 0.0953, 0.3229], ["Hf", "8d", 0.1445, 0.6237, 0.1656], ["Ge", "4c", 0.0543, 0.25, 0.6126], ["Ge", "4c", 0.3216, 0.25, 0.3539], ["Ge", "8d", 0.1992, 0.0409, 0.9649]]}}, "notes_on_the_results": {"notes": ["Another structure of this formula, one built by analogy with a form of Zr₅Ge₄, in space group P4_12_12, lies 5 meV per atom above the crystal, which counts as a tie, and has nearly the same volume.", "The relaxed crystal is itself among the listed phases, one from the Materials Project, and the Materials Project or the COD lists a sample in its space group.", "No lower state came from starting with parallel spins."]}, "run_times": {"relaxation_and_ground_state": ["The learned potential PET-MAD, first guess at the structure, which DFT may not use (36 atoms): 13 s on 4 vCPUs (Intel Xeon).", "r²SCAN single point, 5 runs (36 atoms): from 55 s (48 k-points, light settings) to 3.6 min (48 k-points, spin-polarised, light settings) on 4 vCPUs, summing to 12 min.", "r²SCAN relaxation (36 atoms, 64 k-points, 6 steps): 3.7 min on 4 vCPUs (Intel Xeon 6975P-C).", "r²SCAN single point with band energies (36 atoms, 64 k-points, bands at 85 k-points): 7.4 min on 4 vCPUs (Intel Xeon Platinum 8488C).", "r²SCAN single point with density of states (36 atoms, 32 k-points, 256-point k-mesh for the density of states): 95 s on 16 vCPUs (AMD EPYC).", "r²SCAN+SOC single point with density of states (36 atoms, 32 k-points, 256-point k-mesh for the density of states): 5.1 min on 16 vCPUs (AMD EPYC).", "Together these used 3.3 vCPU-hours."]}}